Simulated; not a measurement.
{"formula": "Ac2O2S", "space_group": "P-3m1", "property": "band gap", "method": {"name": "HSE06, without phonons or spin–orbit coupling, but for the values that name the coupling", "program": "dft", "known_error": "In our tests on crystals other than halides to which it gave 4 to 6 eV, HSE06 missed 14 measured band gaps by 0.4 eV on average, nearly always too narrow, and 28 edges of absorption by as much, either way."}, "notes": ["The change that spin–orbit coupling makes to the gap is from HSE06 made self-consistent with it."], "structure": {"cell": {"a": 4.212, "c": 7.204}, "sites": [["Ac", "2d", "1/3", "2/3", 0.2795], ["O", "2d", "1/3", "2/3", 0.627], ["S", "1a", 0, 0, 0]], "relaxed_in": "r²SCAN", "starting_structure": "a calculated one from the Alexandria database"}, "values": {"band_gap_eV": 4.12, "gap_type": "indirect", "valence_top_at": "A", "conduction_bottom_at": "Γ", "least_direct_gap_eV": 4.23, "least_direct_gap_at": "Γ", "band_gap_with_spin_orbit_eV": 4.01, "least_direct_gap_with_spin_orbit_eV": 4.15}, "ground_state": {"method": "r²SCAN", "program": "dft", "energy_above_hull_meV_per_atom": 0, "band_gap_eV": 3.45, "band_gap_with_spin_orbit_eV": 3.36, "magnetic_order": "none"}, "run_times": {"this_property": ["HSE06 single point with band energies, 2 runs (5 atoms): 9 s (36 k-points, bands at 1 k-point) and 19 s (75 k-points, bands at 7 k-points) on 16 vCPUs.", "HSE06+SOC single point with band energies (5 atoms, 36 k-points, bands at 1 k-point): 3.6 min on 16 vCPUs (Intel Xeon).", "Together these used 65 vCPU-minutes."]}}